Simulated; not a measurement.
{"formula": "Cs3NaZn2F9", "space_group": "P-3m1", "property": "magnetic ordering temperature, exchange couplings and magnons", "method": {"name": "r²SCAN linear response, with a classical Monte Carlo", "program": "The DFT code and UppASD 6.0.2", "known_error": "Our tests had too few crystals with such spins to give its error, but a weak ferromagnet's temperature can be over ten times too high."}, "notes": ["These values belong to the calculated collinear order, which may well not be the real one, and another order would have others.", "The spins are turned slightly, with all the electrons free to relax, and the energy is mapped on E = −Σ J e·e over pairs of unit vectors, so a positive J favours parallel spins.", "The response is on a k-mesh of 448 points, with 162 empty bands and a smearing of 0.1 eV.", "The Curie–Weiss temperature is much rougher than an ordering temperature, and can have the wrong sign where couplings compete.", "An element's sites are numbered as they come in the structure.", "The remaining notes are on the crystal's structure and ground state.", "Without a U, r²SCAN can turn an insulating oxide or halide with moments into a metal.", "r²SCAN can give a metal moments that are too large, or that the real one lacks, and can choose the wrong order."], "caution": "Some of these results are doubtful; see the notes after them.", "values": {"curie_temperature_K": null}, "structure": {"cell": {"a": 6.061, "c": 7.48}, "sites": [["Cs", "1a", 0, 0, 0], ["Cs", "2d", "1/3", "2/3", 0.343], ["Na", "1b", 0, 0, 0.5], ["Zn", "2d", "1/3", "2/3", 0.8422], ["F", "3e", 0.5, 0, 0], ["F", "6i", 0.1801, 0.8199, 0.6929]], "relaxed_in": "r²SCAN", "starting_structure": "a calculated one from the Alexandria database"}, "ground_state": {"method": "r²SCAN", "program": "dft", "energy_above_hull_meV_per_atom": 13, "magnetic_order": "ferromagnetic", "kind_of_order_is_decided_in_this_method": false}, "notes_on_the_results": {"notes": ["None of the figures below is given as a value, since its spins lie on molecules or small clusters, whose atoms turn together, and the model takes each atom for a spin of its own.", "An oxide or a halide without a gap is often a false metal, whose couplings can be far from the real crystal's.", "In this calculation it is a metal. Its spins are Zn 0.25, F1 0.06 and F2 0.05 μB, with what they induce around them.", "The chief couplings in meV, each with the first atom's number of such neighbours: Zn–F2 +15.7 (3 at 1.96 Å), +1.8 (3 at 6.18 Å); Zn–F1 +15.0 (3 at 2.11 Å); F2–F2 +0.12 (2 at 2.79 Å), +0.41 (2 at 3.27 Å), +0.08 (2 at 3.45 Å); F1–F2 −0.15 (4 at 2.85 Å), +4.5 (2 at 4.07 Å); F1–F1 −0.15 (4 at 3.03 Å); Zn–Zn +7.1 (3 at 4.22 Å).", "All of one atom's couplings add up to: Zn +118, F1 +37.3, F2 +23.6 meV. The model fades them out between 7 and 14 Å, and each sum is of the faded ones, though the chief couplings are given whole.", "In the model this order is stable against every small turn, so no spiral, canting or other order lies lower.", "In a classical Monte Carlo (UppASD) it orders at 93 K, against 237 K in mean field. In one direction its order has next to no stiffness, since its layers or chains are hardly coupled or since couplings cancel, and a lone layer or chain of such spins never quite orders. So the Monte Carlo's figure is only an estimate: the temperature at which the order spreads across the finite sample that was simulated, or across one of its layers. Whether and where the real crystal orders would depend on its anisotropy and on quantum fluctuations, which are left out. The Curie–Weiss temperature is +208 K.", "Magnons, by UppASD's linear spin-wave theory without anisotropy: their band is 1650 meV wide, and the stiffness D of ħω = Dq² is 376 meV Å², the geometric mean of three principal values that run from 88 to 780. That is an exchange stiffness A of 0.63 pJ/m. The higher magnons would be broadened by the electrons' spin flips. The model holds these small moments at a fixed size, so its magnons may be far off.", "The remaining notes are on the crystal's structure and ground state.", "The magnetic order is undecided, since a rougher run with opposed spins, which are slight within the atomic spheres, ended near or below parallel spins and wasn't followed up.", "The ground state's Fermi level lies about 0.1 eV below a gap of about 6.0 eV, with 1 hole between them for every 15 atoms."]}, "run_times": {"this_property": ["r²SCAN single point (15 atoms, 100 k-points, spin-polarised, light settings): 16 s on 4 vCPUs (Intel Xeon).", "r²SCAN single point with exchange couplings (15 atoms, 448 k-points, spin-polarised): 60 min on 16 vCPUs (Intel Xeon).", "UppASD, classical Heisenberg Monte Carlo temperature scan with the model's ground state and spin waves (11 spins and 2,945 couplings per cell, supercells of some thousands of spins): 42 s on 16 vCPUs (AMD EPYC).", "Together these used 16 vCPU-hours."]}}